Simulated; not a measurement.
{"series": "Dopants on 0.781% of the Si sites of 4H-SiC (3.8×10²⁰ cm⁻³)", "what_changes": "the dopant", "about": "These values are gathered from the members' own records, and the series may have further members that aren't given here. A pair of members is compared in the methods that have both. The methods disagree on it if two put it in opposite orders, each by more than any stated margin, and it's otherwise too close to tell if one is within that margin. Signs are counted likewise. A percentage is null where the mean size is within the margin. Agreement between methods doesn't show that they're right.", "quantities": [{"quantity": "free electrons for each dopant, with holes negative", "methods_and_checks": ["Plane-wave PAW calculations in VASP 6.6.1 (our patched build) of ordered supercells with the undoped lattice, on r²SCAN's structures (with rVV10 in a layered host), with no spin–orbit coupling. Our own script unfolds their bands onto the host's."], "agreement": {"margin": 0.15, "all methods": {"on_each_pair's_order": {"agree": 39, "disagree": 0, "too_close_to_tell": 16}}, "TASK against r²SCAN": {"on_each_pair's_order": {"agree": 39, "disagree": 0, "too_close_to_tell": 16}, "mean_difference": 0.0, "mean_absolute_difference_as_percent_of_the_mean_size": 0.0}, "LAK against r²SCAN": {"on_each_pair's_order": {"agree": 31, "disagree": 0, "too_close_to_tell": 14}, "mean_difference": 0.0, "mean_absolute_difference_as_percent_of_the_mean_size": 0.0}}}, {"quantity": "the gap between the cell's own filled and empty bands, at the undoped lattice, in eV", "methods_and_checks": ["Plane-wave PAW calculations in VASP 6.6.1 (our patched build) of ordered supercells with the undoped lattice, on r²SCAN's structures (with rVV10 in a layered host), with no spin–orbit coupling. Our own script unfolds their bands onto the host's. It's over the k-points that were run, and counts the dopant's own bands. It's negative where they overlap, and isn't given where the carriers are clearly free or a band is partly filled."], "agreement": {"margin": 0.01, "all methods": {"on_each_pair's_order": {"agree": 5, "disagree": 0, "too_close_to_tell": 1}}, "r²SCAN against LAK": {"on_each_pair's_order": {"agree": 5, "disagree": 0, "too_close_to_tell": 1}, "mean_difference": -0.3, "mean_absolute_difference_as_percent_of_the_mean_size": 15.2}, "TASK against LAK": {"on_each_pair's_order": {"agree": 5, "disagree": 0, "too_close_to_tell": 1}, "mean_difference": -0.0673, "mean_absolute_difference_as_percent_of_the_mean_size": 3.4}}}, {"quantity": "the change in the gap between the host's band edges, at the undoped lattice, in eV", "methods_and_checks": ["Plane-wave PAW calculations in VASP 6.6.1 (our patched build) of ordered supercells with the undoped lattice, on r²SCAN's structures (with rVV10 in a layered host), with no spin–orbit coupling. Our own script unfolds their bands onto the host's. None of these functionals has the carriers' dynamical screening, which narrows a real doped crystal's gap, and only the hybrid has part of their exchange. The gap's narrowing by carriers missed our check: for Si in β-Ga₂O₃ and Zn in GaAs, HSE06 gave only about 12% of that inferred from measurements, and the meta-GGAs about 5%. For 11 isovalent dopants in tetrahedral hosts and In₂O₃, HSE06's change of gap, with the lattice free, always had the measured sign, and a median error of 0.02 eV, or 18% (15 to 34% in the meta-GGAs). It missed our check on the differences between one host's dopants. The array's shape matters. For 147 dopants in two shapes of cell, scaled to one concentration, r²SCAN's change of gap differed by a median of 0.012 eV (28% of it), and for one in ten by over 0.04 eV, or more than its own size. The edges are the host's own, at Γ and at M, and each is the mean of any states that the dopant splits, at one k-point of the cell. Its own states, a split-off one or another valley may lie further into the gap."], "agreement": {"margin": 0.01, "all methods": {"on_each_pair's_order": {"agree": 34, "disagree": 0, "too_close_to_tell": 10}}, "TASK against r²SCAN": {"on_each_pair's_order": {"agree": 28, "disagree": 0, "too_close_to_tell": 8}, "mean_difference": -0.00244, "mean_absolute_difference_as_percent_of_the_mean_size": 13.8}, "LAK against r²SCAN": {"on_each_pair's_order": {"agree": 28, "disagree": 0, "too_close_to_tell": 8}, "mean_difference": -0.00478, "mean_absolute_difference_as_percent_of_the_mean_size": 24.9}}}, {"quantity": "the change in the gap once the lattice is free, in eV", "methods_and_checks": ["Plane-wave PAW calculations in VASP 6.6.1 (our patched build) of ordered supercells with the undoped lattice, on r²SCAN's structures (with rVV10 in a layered host), with no spin–orbit coupling. Our own script unfolds their bands onto the host's. None of these functionals has the carriers' dynamical screening, which narrows a real doped crystal's gap, and only the hybrid has part of their exchange. The gap's narrowing by carriers missed our check: for Si in β-Ga₂O₃ and Zn in GaAs, HSE06 gave only about 12% of that inferred from measurements, and the meta-GGAs about 5%. For 11 isovalent dopants in tetrahedral hosts and In₂O₃, HSE06's change of gap, with the lattice free, always had the measured sign, and a median error of 0.02 eV, or 18% (15 to 34% in the meta-GGAs). It missed our check on the differences between one host's dopants. The array's shape matters. For 147 dopants in two shapes of cell, scaled to one concentration, r²SCAN's change of gap differed by a median of 0.012 eV (28% of it), and for one in ten by over 0.04 eV, or more than its own size. The edges are the host's own, at Γ and at M, and each is the mean of any states that the dopant splits, at one k-point of the cell. Its own states, a split-off one or another valley may lie further into the gap. To that is added the undoped host's change of gap, in r²SCAN, under the strain that would free the doped cell."], "agreement": {"margin": 0.01, "all methods": {"on_each_pair's_order": {"agree": 37, "disagree": 0, "too_close_to_tell": 7}}, "TASK against r²SCAN": {"on_each_pair's_order": {"agree": 31, "disagree": 0, "too_close_to_tell": 5}, "mean_difference": -0.00267, "mean_absolute_difference_as_percent_of_the_mean_size": 13.6}, "LAK against r²SCAN": {"on_each_pair's_order": {"agree": 30, "disagree": 0, "too_close_to_tell": 6}, "mean_difference": -0.005, "mean_absolute_difference_as_percent_of_the_mean_size": 23.6}}}, {"quantity": "the Fermi level's depth into the valence band, in eV", "methods_and_checks": ["Plane-wave PAW calculations in VASP 6.6.1 (our patched build) of ordered supercells with the undoped lattice, on r²SCAN's structures (with rVV10 in a layered host), with no spin–orbit coupling. Our own script unfolds their bands onto the host's. The rise of the absorption edge, or of the Fermi level over the valence edge, missed our check: for 10 donors in oxides and GaN, HSE06's was always above the measured one, by a median of 0.24 eV, or 82%, and the meta-GGAs' by 0.23 to 0.29 eV. It had the right order in 39 of the 41 pairs of one lab's samples that differ by over 0.05 eV. Between two shapes of cell, for 120 donors and acceptors in r²SCAN, the dopant's effect on the Fermi level differed by a median of 0.006 eV (2% of its depth), and for one in ten by over 0.04 eV (9%). Its effect on the mass differed by under 4% of the mass for nine in ten."], "agreement": {"margin": 0.03, "all methods": {"on_each_pair's_order": {"agree": 0, "disagree": 0, "too_close_to_tell": 3}}, "TASK against r²SCAN": {"on_each_pair's_order": {"agree": 0, "disagree": 0, "too_close_to_tell": 3}, "mean_difference": 0.001, "mean_absolute_difference_as_percent_of_the_mean_size": 1.4}, "LAK against r²SCAN": {"on_each_pair's_order": {"agree": 0, "disagree": 0, "too_close_to_tell": 1}, "mean_difference": 0.0005, "mean_absolute_difference_as_percent_of_the_mean_size": 0.7}}}, {"quantity": "the holes' optical mass, in free electron masses", "methods_and_checks": ["Plane-wave PAW calculations in VASP 6.6.1 (our patched build) of ordered supercells with the undoped lattice, on r²SCAN's structures (with rVV10 in a layered host), with no spin–orbit coupling. Our own script unfolds their bands onto the host's. The masses missed our check against measured plasma energies: for 10 pairs of host and dopant, HSE06's median error was 32%, and the meta-GGAs' 19 to 34%. In HSE06, Mo in In₂O₃ got no mass, and counts as a miss. P in Ge was within 1%, Sn in In₂O₃ about 10% too light, C in GaAs 45% too heavy, and Nb in SrTiO₃ 65% too light. Two labs' masses for Al in ZnO themselves differ by a factor of 1.8. Between two shapes of cell, for 120 donors and acceptors in r²SCAN, the dopant's effect on the Fermi level differed by a median of 0.006 eV (2% of its depth), and for one in ten by over 0.04 eV (9%). Its effect on the mass differed by under 4% of the mass for nine in ten."], "agreement": {"margin": 0.09, "all methods": {"on_each_pair's_order": {"agree": 0, "disagree": 0, "too_close_to_tell": 3}}, "TASK against r²SCAN": {"on_each_pair's_order": {"agree": 0, "disagree": 0, "too_close_to_tell": 3}, "mean_difference": -0.05, "mean_absolute_difference_as_percent_of_the_mean_size": 4.2}, "LAK against r²SCAN": {"on_each_pair's_order": {"agree": 0, "disagree": 0, "too_close_to_tell": 1}, "mean_difference": -0.01, "mean_absolute_difference_as_percent_of_the_mean_size": 0.8}}}, {"quantity": "the holes' optical mass over that of the undoped host's rigid bands with as many, less one, in %", "methods_and_checks": ["Plane-wave PAW calculations in VASP 6.6.1 (our patched build) of ordered supercells with the undoped lattice, on r²SCAN's structures (with rVV10 in a layered host), with no spin–orbit coupling. Our own script unfolds their bands onto the host's. Between two shapes of cell, for 120 donors and acceptors in r²SCAN, the dopant's effect on the Fermi level differed by a median of 0.006 eV (2% of its depth), and for one in ten by over 0.04 eV (9%). Its effect on the mass differed by under 4% of the mass for nine in ten."], "agreement": {"margin": 8.0, "all methods": {"on_each_pair's_order": {"agree": 0, "disagree": 0, "too_close_to_tell": 3}}, "TASK against r²SCAN": {"on_each_pair's_order": {"agree": 0, "disagree": 0, "too_close_to_tell": 3}, "mean_difference": 0.0, "mean_absolute_difference_as_percent_of_the_mean_size": null}, "LAK against r²SCAN": {"on_each_pair's_order": {"agree": 0, "disagree": 0, "too_close_to_tell": 1}, "mean_difference": 0.5, "mean_absolute_difference_as_percent_of_the_mean_size": null}}}, {"quantity": "the lattice's mean linear strain over the dopants' density, in Å³", "methods_and_checks": ["r²SCAN in VASP 6.6.1 (our patched build): the stress of an ordered supercell, relaxed at the undoped lattice, over the host's stiffness. Against measured lattices, for 17 dopants in Si, Ge, diamond, GaAs, GaSb and two oxides, the median error in the strain over the dopants' density was 0.25 Å³, or 9%, with every sign right, which passed our check. In those oxides, Nb's in SrTiO₃ was 1% too large, and Sn's in In₂O₃ 37% too small. It has no layered host."]}, {"quantity": "the scattering potential for holes, in eV Å³", "methods_and_checks": ["Plane-wave PAW calculations in VASP 6.6.1 (our patched build) of ordered supercells with the undoped lattice, on r²SCAN's structures (with rVV10 in a layered host), with no spin–orbit coupling. Our own script unfolds their bands onto the host's. The array folds host states near the valence edge onto each other, and the dopant's self-consistent potential mixes them. The scattering potential is the root-mean-square matrix element between those that first become nearly level, about 0.06 eV from the edge and 0.31 Å⁻¹ apart, times the cell's volume. Where a second band is nearly level at the same wavevector, the mean includes the element with it too, which may be zero by symmetry. In the Born approximation the rate of scattering between them goes as its square. It isn't a mobility, and says nothing of scattering between other states. It's left out where the dopant mixes them strongly with further levels. It hasn't been checked against measurements."], "agreement": {"margin": 10.0, "all methods": {"on_each_pair's_order": {"agree": 2, "disagree": 0, "too_close_to_tell": 1}}, "TASK against r²SCAN": {"on_each_pair's_order": {"agree": 2, "disagree": 0, "too_close_to_tell": 1}, "mean_difference": 5.33, "mean_absolute_difference_as_percent_of_the_mean_size": 5.7}, "LAK against r²SCAN": {"on_each_pair's_order": {"agree": 1, "disagree": 0}, "mean_difference": 3.5, "mean_absolute_difference_as_percent_of_the_mean_size": 3.9}}}, {"quantity": "the scattering potential for electrons, in eV Å³", "methods_and_checks": ["Plane-wave PAW calculations in VASP 6.6.1 (our patched build) of ordered supercells with the undoped lattice, on r²SCAN's structures (with rVV10 in a layered host), with no spin–orbit coupling. Our own script unfolds their bands onto the host's. The array folds host states near the conduction edge onto each other, and the dopant's self-consistent potential mixes them. The scattering potential is the root-mean-square matrix element between those that first become nearly level, about 0.00 eV from the edge and 1.18 Å⁻¹ apart, times the cell's volume. Where a second band is nearly level at the same wavevector, the mean includes the element with it too, which may be zero by symmetry. In the Born approximation the rate of scattering between them goes as its square. It isn't a mobility, and says nothing of scattering between other states. It's left out where the dopant mixes them strongly with further levels. It hasn't been checked against measurements."], "agreement": {"margin": 10.0, "all methods": {"on_each_pair's_order": {"agree": 15, "disagree": 0, "too_close_to_tell": 6}}, "TASK against r²SCAN": {"on_each_pair's_order": {"agree": 16, "disagree": 0, "too_close_to_tell": 5}, "mean_difference": 3.71, "mean_absolute_difference_as_percent_of_the_mean_size": 20.9}, "LAK against r²SCAN": {"on_each_pair's_order": {"agree": 15, "disagree": 0, "too_close_to_tell": 6}, "mean_difference": 1.43, "mean_absolute_difference_as_percent_of_the_mean_size": 7.8}}}, {"quantity": "the Fermi level's depth into the conduction band, in eV", "methods_and_checks": ["Plane-wave PAW calculations in VASP 6.6.1 (our patched build) of ordered supercells with the undoped lattice, on r²SCAN's structures (with rVV10 in a layered host), with no spin–orbit coupling. Our own script unfolds their bands onto the host's. The rise of the absorption edge, or of the Fermi level over the valence edge, missed our check: for 10 donors in oxides and GaN, HSE06's was always above the measured one, by a median of 0.24 eV, or 82%, and the meta-GGAs' by 0.23 to 0.29 eV. It had the right order in 39 of the 41 pairs of one lab's samples that differ by over 0.05 eV. Between two shapes of cell, for 120 donors and acceptors in r²SCAN, the dopant's effect on the Fermi level differed by a median of 0.006 eV (2% of its depth), and for one in ten by over 0.04 eV (9%). Its effect on the mass differed by under 4% of the mass for nine in ten."], "agreement": {"margin": 0.03, "all methods": {"on_each_pair's_order": {"agree": 0, "disagree": 0, "too_close_to_tell": 3}}, "TASK against r²SCAN": {"on_each_pair's_order": {"agree": 0, "disagree": 0, "too_close_to_tell": 3}, "mean_difference": 0.0353, "mean_absolute_difference_as_percent_of_the_mean_size": 17.2}, "LAK against r²SCAN": {"on_each_pair's_order": {"agree": 0, "disagree": 0, "too_close_to_tell": 3}, "mean_difference": -0.00467, "mean_absolute_difference_as_percent_of_the_mean_size": 2.3}}}, {"quantity": "the electrons' optical mass, in free electron masses", "methods_and_checks": ["Plane-wave PAW calculations in VASP 6.6.1 (our patched build) of ordered supercells with the undoped lattice, on r²SCAN's structures (with rVV10 in a layered host), with no spin–orbit coupling. Our own script unfolds their bands onto the host's. The masses missed our check against measured plasma energies: for 10 pairs of host and dopant, HSE06's median error was 32%, and the meta-GGAs' 19 to 34%. In HSE06, Mo in In₂O₃ got no mass, and counts as a miss. P in Ge was within 1%, Sn in In₂O₃ about 10% too light, C in GaAs 45% too heavy, and Nb in SrTiO₃ 65% too light. Two labs' masses for Al in ZnO themselves differ by a factor of 1.8. Between two shapes of cell, for 120 donors and acceptors in r²SCAN, the dopant's effect on the Fermi level differed by a median of 0.006 eV (2% of its depth), and for one in ten by over 0.04 eV (9%). Its effect on the mass differed by under 4% of the mass for nine in ten."], "agreement": {"margin": 0.03, "all methods": {"on_each_pair's_order": {"agree": 0, "disagree": 0, "too_close_to_tell": 3}}, "TASK against r²SCAN": {"on_each_pair's_order": {"agree": 0, "disagree": 0, "too_close_to_tell": 3}, "mean_difference": -0.0223, "mean_absolute_difference_as_percent_of_the_mean_size": 5.4}, "LAK against r²SCAN": {"on_each_pair's_order": {"agree": 1, "disagree": 0, "too_close_to_tell": 2}, "mean_difference": 0.014, "mean_absolute_difference_as_percent_of_the_mean_size": 3.4}}}, {"quantity": "the electrons' optical mass over that of the undoped host's rigid bands with as many, less one, in %", "methods_and_checks": ["Plane-wave PAW calculations in VASP 6.6.1 (our patched build) of ordered supercells with the undoped lattice, on r²SCAN's structures (with rVV10 in a layered host), with no spin–orbit coupling. Our own script unfolds their bands onto the host's. Between two shapes of cell, for 120 donors and acceptors in r²SCAN, the dopant's effect on the Fermi level differed by a median of 0.006 eV (2% of its depth), and for one in ten by over 0.04 eV (9%). Its effect on the mass differed by under 4% of the mass for nine in ten."], "agreement": {"margin": 8.0, "all methods": {"on_each_pair's_order": {"agree": 0, "disagree": 0, "too_close_to_tell": 3}}, "TASK against r²SCAN": {"on_each_pair's_order": {"agree": 0, "disagree": 0, "too_close_to_tell": 3}, "mean_difference": -1.67, "mean_absolute_difference_as_percent_of_the_mean_size": null}, "LAK against r²SCAN": {"on_each_pair's_order": {"agree": 0, "disagree": 0, "too_close_to_tell": 3}, "mean_difference": -0.667, "mean_absolute_difference_as_percent_of_the_mean_size": null}}}]}